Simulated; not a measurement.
{"formula": "NbON", "space_group": "P2_1/c", "property": "orbital make-up of the electronic states", "method": {"name": "r²SCAN, with Löwdin's projections of the states", "program": "our DFT code", "known_error": "In our tests on 61 crystals, our DFT code and VASP agreed within 0.05 eV on a centre and 1 point on a share nine times in ten, but another choice of orbitals often changes a share by 10 to 60% of itself, and typically moves a centre by 0.1 eV, or by 0.3 for an early metal's d and 0.7 for a metal's p."}, "notes": ["Our DFT code projects the states on free atoms' orbitals, made orthogonal by Löwdin's method, and our own script averages over energy, so counts and shares are approximate.", "A shell's centre is the mean energy of the middle 80% of its filled states, over all its element's atoms, and its marks are the means around their 10% and 90% points. Its count includes its share of the bonds, so a formally empty shell has one too.", "What a shell has below the lowest energy that is counted, as in the 2s bands of N, O and F, is left out, so its count can be short.", "Energies are from the valence-band top, and states are counted down to −12 eV. A shell may have gaps between its marks, so its centre is a mean and needn't be a level. Weight in a distant band can pull a mark far out, and the centre too.", "The shares of the highest filled and the lowest empty state are means over any states that are degenerate with them. Those within 0.3 eV can differ, since a flatter band nearby can outweigh that state.", "The rest of the states lies in shells that aren't named, such as most elements' outer s, or in no orbital, as between the atoms. Most metals' empty p shells aren't projected on, so their neighbours' counts and shares take in part of that weight.", "The remaining notes are on the crystal's structure and ground state.", "The gap in r²SCAN is typically 20 to 30% too narrow, by our tests."], "values": {"filled_shells": {"Nb 4d": {"electrons_per_atom": 2.6, "centre_eV": -3.95, "lower_mark_eV": -5.8, "upper_mark_eV": -1.3}, "O 2p": {"electrons_per_atom": 4.8, "centre_eV": -3.34, "lower_mark_eV": -5.6, "upper_mark_eV": -1.2}, "N 2p": {"electrons_per_atom": 4.0, "centre_eV": -2.59, "lower_mark_eV": -5.3, "upper_mark_eV": -0.5}}, "shares_within_0.3_eV_of_the_valence_band_top_percent": {"N 2p": 63, "O 2p": 22, "Nb 4d": 12, "the rest": 3}, "shares_within_0.3_eV_of_the_conduction_band_bottom_percent": {"Nb 4d": 82, "N 2p": 9, "O 2p": 6, "the rest": 4}, "shares_of_the_highest_filled_state_percent": {"N 2p": 55, "O 2p": 32, "Nb 4d": 10, "the rest": 3}, "shares_of_the_lowest_empty_state_percent": {"Nb 4d": 84, "N 2p": 11, "O 2p": 2, "the rest": 4}}, "structure": {"cell": {"a": 4.982, "b": 5.04, "c": 5.196, "beta": 99.71}, "sites": [["Nb", "4e", 0.2074, 0.0482, 0.2804], ["O", "4e", 0.4393, 0.1781, 0.6504], ["N", "4e", 0.0549, 0.745, 0.5252]], "relaxed_in": "r²SCAN", "starting_structure": "a measured one from the Crystallography Open Database"}, "ground_state": {"method": "r²SCAN", "program": "our DFT code", "energy_above_hull_meV_per_atom": 0, "magnetic_order": "none"}, "run_times": {"this_property": ["Our DFT code, r²SCAN single point with density of states (12 atoms, 5×5×5 k-mesh, 11×11×11 k-mesh for the density of states): 12 s on 16 vCPUs (AMD EPYC)."]}}